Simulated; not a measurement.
{"property": "XPS core-level shifts at a defect", "host": "β-Si₃N₄", "formula": "Si3N4", "space_group": "P6_3/m", "defect": "C on a site of N next to C on a site of Si", "symbol": "C_N–C_Si(-1)", "charge": -1, "series": ["Core-level shifts of C in β-Si₃N₄", "Core-level shifts of the host's atoms around a guest on a site of N next to C on a site of Si in β-Si₃N₄"], "method": "Every value is calculated by DFT, and not measured, in the plane-wave PAW program VASP 6.6.1. The cell has 168 sites, on a lattice from r²SCAN in our DFT code, with one mean-value k-point, a cutoff of 410 eV and the PAW files C, N and Si_GW. The start is the lowest state of this charge in an earlier search of many sites, shapes and spins, in r²SCAN and HSE06. Its relaxation is in the meta-GGA r²SCAN, as a closed shell. That state's bonds, charges and core levels are used to choose at most three atoms, within 5.5 Å of the defect. On that structure, r²SCAN, the screened hybrid HSE06 and the GGA PBEsol give each one's binding energy as the difference of two total energies (ΔSCF), without and with a whole core hole. Its electron leaves the cell, the valence electrons relax, and the atoms and the other core electrons are held. The hole has no spin, and there is no spin–orbit coupling. Such an energy holds a constant of the PAW file, so only its shift is given, from a reference in the same supercell. Our own code aligns each cell with the perfect one by its far atoms' core levels, and takes out the potential of a charged defect's images, as Kumagai and Oba's point charges (Phys. Rev. B 89, 195205) in the crystal's calculated static permittivity. Bader charges are from critic2, with the smooth valence density summed in the whole density's basins, so they can differ from all-electron ones. The warm-ups start from neutral atoms' density, which in a charged cell draws a harmless warning from VASP's mixer (BRMIX).", "definitions": "A positive shift is to a higher binding energy. It's that between two peaks of one sample, with one Fermi level, in the limit of few defects. A defect that moves the Fermi level also moves all the peaks together, which isn't counted. A charged defect's own potential is counted, with no screening by free carriers or by a nearby defect of the other sign. The initial-state part is from the Kohn–Sham core level in the ground state, and the screening part is the rest, which is negative where the electrons screen the hole better than at the reference. The final state is the one that an SCF with a closed shell reached, and there are no satellites, widths or intensities. Few atoms lie beside a dilute defect, so a shift doesn't show that its peak could be seen. A small v is a vacancy.", "lab_check": "This method missed its lab check, whose mark was a mean miss of 25%. On 36 shifts of a host's atom with one or two known bonds changed, r²SCAN's mean miss was 0.63 eV, or 56% of the measured shifts' mean size (59% in HSE06 and 52% in PBEsol). Of the 34 that were measured at 0.3 eV or more, it gave 33 the right sign and 1 almost no shift, but it gave the smaller shift of Si–H in silicon the wrong sign. All are lines of O, C, Si, Ge or As, so no metal's line was checked, and none was measured at a lone defect in a bulk crystal. They are of the same bond at a surface, at an interface or in a film, where its strain, screening and charge differ. Our shift was too large in 13 of the 14 where our defect was charged (mostly O–H), and too small in 15 of the 22 where it was neutral. On 6 shifts between two forms of a guest, mostly in heavily doped or implanted samples, r²SCAN's mean miss was 2.55 eV (89%), with every sign right. Most of that miss is from two shifts in SiO₂ between forms of opposite charge, which it made about 2.5 times too large.", "known_error": "In our tests in r²SCAN, a cell about twice as large moved 35 shifts at 16 charged defects by a mean 0.02 eV (1.5% of their mean size) and at most 0.08, and 12 shifts at 6 neutral ones by a mean 0.04 eV (6%) and at most 0.15, at a deep defect in silicon. A cutoff of 600 eV with harder PAW files for the light elements moved 20 shifts by a mean 0.01 eV (0.7%). Like atoms' core levels in the perfect cells differ by up to 0.04 eV, and mostly by under 0.01, so a shift of under 0.1 eV means little. Searching 61 defects again, with three times the random moves, found a lower state at 7 of their 183 stable charges (4%).", "notes": ["In our tests on a few gas molecules, the frozen core of this PAW file for Si made Si 2p shifts about 10% larger than all-electron ΔSCF's in PySCF with bonds to F or Cl, and about 20% with bonds to O."], "lines": [{"line": "C 1s", "atom": "C1", "which": "the defect's own C", "neighbours_in_r²SCAN": "1 C at 1.37 Å and 2 N at 1.46 Å", "Bader_charge_in_r²SCAN_e": 0.63, "against": "the line of C_Si(0) in the same crystal", "shift_eV": {"r²SCAN": -2.77, "HSE06": -2.77, "PBEsol": -2.76}, "agreement_between_methods": "The three methods agree on the sign. They span 0.01 eV, or 0% of their mean size.", "parts_in_r²SCAN_eV": {"initial_state": -2.57, "screening": -0.2}, "alignment_and_images_included_in_r²SCAN_eV": -0.41, "reference_sites_in_r²SCAN": [{"neighbours": "4 N at 1.52 to 1.54 Å", "Bader_charge_e": 1.2}]}, {"line": "C 1s", "atom": "C2", "which": "the defect's own C", "neighbours_in_r²SCAN": "1 C at 1.37 Å and 2 Si at 1.81 Å", "Bader_charge_in_r²SCAN_e": -1.38, "against": "the line of C_Si(0) in the same crystal", "shift_eV": {"r²SCAN": -7.33, "HSE06": -7.46, "PBEsol": -7.01}, "agreement_between_methods": "The three methods agree on the sign. They span 0.45 eV, or 6% of their mean size.", "parts_in_r²SCAN_eV": {"initial_state": -7.03, "screening": -0.3}, "alignment_and_images_included_in_r²SCAN_eV": -0.41, "reference_sites_in_r²SCAN": [{"neighbours": "4 N at 1.52 to 1.54 Å", "Bader_charge_e": 1.2}]}, {"line": "Si 2p", "atom": "Si5", "which": "the Si whose bonds the defect changes most, or one of several such, which is on or near a site of its own, 1.8 Å from the nearest part of the defect", "neighbours_in_r²SCAN": "3 N at 1.73 to 1.75 Å and 1 C at 1.81 Å", "Bader_charge_in_r²SCAN_e": 3.01, "against": "the line of Si in the perfect crystal", "shift_eV": {"r²SCAN": -1.07, "HSE06": -1.05, "PBEsol": -1.02}, "agreement_between_methods": "The three methods agree on the sign. They span 0.05 eV, or 5% of their mean size.", "parts_in_r²SCAN_eV": {"initial_state": -0.94, "screening": -0.13}, "alignment_and_images_included_in_r²SCAN_eV": -0.48, "reference_sites_in_r²SCAN": [{"neighbours": "4 N at 1.73 to 1.74 Å", "Bader_charge_e": 3.08}]}], "structure_in_r²SCAN": {"shape": "One C lies 0.64 Å from a 4-fold site of Si, with 1 C at 1.37 Å and 2 N at 1.46 Å. One C lies on a 3-fold site of N, with 1 C at 1.37 Å and 2 Si at 1.81 Å. Those two atoms are 1.37 Å apart. The site of N that holds C is of kind 1 of 2, which has 3 Si at 1.73 to 1.74 Å in the perfect crystal.", "largest_force_eV_per_Å": 0.03, "triplet_above_the_closed_shell_at_this_structure_and_k_point_eV": 2.92, "nearest_and_most_shifted_atoms": {"columns": "atom, x, y and z (Å from the defect's middle), Bader charge (e), and initial-state shift (eV; C 1s, N 1s and Si 2p) from its own site in the perfect crystal, or for one of the defect's own atoms from its reference", "rows": ["C1 0.681 -0.083 0.000 +0.63 -2.57", "C2 -0.681 0.084 0.000 -1.38 -7.03", "N3 1.423 -0.108 -1.260 -1.86 +0.40", "N4 1.424 -0.109 1.260 -1.86 +0.40", "Si5 -1.690 0.440 1.465 +3.01 -0.94", "Si6 -1.691 0.440 -1.464 +3.01 -0.94", "N7 0.495 -2.594 0.001 -2.20 -2.91", "Si8 2.915 0.808 1.411 +3.08 -0.33", "Si9 2.915 0.809 -1.413 +3.08 -0.33", "N10 -1.935 2.170 -1.466 -2.31 -0.49", "N11 -1.935 2.170 1.468 -2.32 -0.50", "Si12 0.677 -0.717 -2.782 +3.07 -0.12", "Si13 0.677 -0.717 2.783 +3.07 -0.11", "N14 -0.887 -0.008 -2.926 -2.32 -0.54", "N15 -0.886 -0.008 2.926 -2.32 -0.54", "N16 2.955 1.790 0.000 -2.32 -0.46", "Si17 -1.034 -3.135 0.003 +3.07 -1.49", "N18 3.302 -2.497 0.001 -2.31 -0.75", "Si19 1.846 -3.487 0.001 +3.07 -1.51", "N20 1.971 -4.463 -1.466 -2.32 -0.74", "N21 -1.017 -4.900 0.007 -2.32 -0.87"]}, "references": {"C_Si(0)": "One C lies on a 4-fold site of Si, with 4 N at 1.52 to 1.54 Å."}, "primitive_cell_Å": ["0.0000 0.0000 -2.9061", "3.8027 -6.5865 0.0000", "-7.6055 0.0000 0.0000"], "supercell_matrix": [[0, 2, 1], [0, 1, -1], [-4, -1, 0]], "nearest_image_Å": 13.2}, "run_times": ["r²SCAN relaxation in VASP, with core levels and a triplet's single point (168 atoms): 1,198 s on 16 vCPUs (AMD EPYC).", "r²SCAN relaxation of the perfect cell in VASP, with core levels and Bader charges (168 atoms): 447 s on 16 vCPUs (AMD EPYC).", "r²SCAN relaxation in VASP, with core levels, a triplet's single point and Bader charges (168 atoms): 821 s on 16 vCPUs (AMD EPYC).", "r²SCAN single point in VASP, and its Bader charges in critic2, 3 runs (168 atoms): 226 to 287 s each on 16 vCPUs (AMD EPYC).", "r²SCAN single points without a core hole and with each, in VASP, from a semilocal warm-up, 4 runs (168 atoms): 382 to 740 s each on 16 vCPUs (AMD EPYC, Intel Xeon).", "HSE06 single point without a core hole, in VASP, from a semilocal warm-up, 3 runs (168 atoms): 684 to 856 s each on 16 vCPUs (AMD EPYC, Intel Xeon).", "HSE06 single point with a core hole, in VASP, from a semilocal warm-up, 7 runs (168 atoms): 621 to 1,046 s each on 16 vCPUs (AMD EPYC, Intel Xeon).", "PBEsol single points without a core hole and with each, in VASP, from a semilocal warm-up, 4 runs (168 atoms): 148 to 366 s each on 16 vCPUs (AMD EPYC, Intel Xeon).", "PBEsol single point without a core hole, in VASP, from a semilocal warm-up (168 atoms): 168 s on 16 vCPUs (AMD EPYC)."]}